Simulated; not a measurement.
{"formula": "MgPd3Zn3", "space_group": "R-3m", "property": "electric field gradients and quadrupole couplings", "method": {"name": "r²SCAN", "program": "our DFT code", "known_error": "In our tests on 74 crystals, 83 quadrupole couplings of various elements lay typically 10% from the measured ones, and within 25% four times in five, though small ones can be far off."}, "notes": ["The gradients are for atoms at rest. Vzz is the tensor's principal value of largest size. A coupling is the size of eQVzz/h, for the isotope's tabulated quadrupole moment Q (Stone, IAEA, INDC(NDS)-0833, 2021).", "The gradient at Pd is what is left of large parts that cancel. In our repeats of gradients over 0.3 × 10²¹ V/m² that passed our other checks, our DFT code's and VASP's sizes differed by over a quarter at 3 of 36 sites of Pd and 12 of 55 of Pt."], "caution": "Some of these results are doubtful; see the notes after them.", "structure": {"cell": {"a": 8.614, "c": 5.165}, "sites": [["Mg", "3a", 0, 0, 0], ["Pd", "9d", 0.5, 0, 0.5], ["Zn", "9e", 0.5, 0, 0]], "relaxed_in": "r²SCAN", "starting_structure": "a calculated one from the Alexandria database"}, "values": {"sites": {"Mg": {"Vzz_1e21_V_per_m2": 2.46, "asymmetry": 0.0, "isotope": "25Mg", "quadrupole_coupling_size_MHz": 11.9, "highest_NQR_line_MHz": 3.56}, "Pd": {"Vzz_1e21_V_per_m2": 9.17, "asymmetry": 0.13, "isotope": "105Pd", "quadrupole_coupling_size_MHz": 146, "highest_NQR_line_MHz": 43.7}, "Zn": {"Vzz_1e21_V_per_m2": 6.94, "asymmetry": 0.21, "Vzz_axis": "at 71° to its shortest bond (to Pd)", "isotope": "67Zn", "quadrupole_coupling_size_MHz": 20.5, "highest_NQR_line_MHz": 6.09}}}, "ground_state": {"method": "r²SCAN", "program": "our DFT code", "energy_above_hull_meV_per_atom": 58, "magnetic_order": "none"}, "notes_on_the_results": {"notes": ["At Mg and Pd, a coarser mesh of k-points may change the gradient by up to a quarter, or by 0.04 × 10²¹ V/m² where it is small."]}, "run_times": {"this_property": ["Our DFT code, r²SCAN single point with electric field gradients (7 atoms, 16×16×16 k-mesh): 11 s on 16 vCPUs (AMD EPYC).", "Our DFT code, r²SCAN single point with electric field gradients (7 atoms, 1,792 k-points): 25 s on 4 vCPUs (AMD EPYC).", "Together these used 4.6 vCPU-minutes."]}}